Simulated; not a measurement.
{"formula": "C6O3N6", "space_group": "P6_3/m", "property": "band gap", "method": {"name": "HSE06, without phonons or spin–orbit coupling, but for the values that name the coupling", "program": "dft", "known_error": ""}, "values": {"band_gap_eV": 3.55, "gap_type": "indirect, but nearly direct", "valence_top_at": "M", "conduction_bottom_at": "K", "least_direct_gap_eV": 3.56, "least_direct_gap_at": "K", "band_gap_with_spin_orbit_eV": 3.55}, "structure": {"cell": {"a": 9.053, "c": 5.342}, "sites": [["C", "6h", 0.1486, 0.5279, 0.25], ["C", "6h", 0.2044, 0.7095, 0.25], ["O", "6h", -0.0017, 0.4148, 0.25], ["N", "6h", 0.0835, 0.7497, 0.25], ["N", "6h", 0.2156, 0.1968, 0.25]], "relaxed_in": "r²SCAN+rVV10", "starting_structure": "a measured one from the Crystallography Open Database"}, "ground_state": {"method": "r²SCAN+rVV10", "program": "dft", "energy_above_hull_meV_per_atom": 507, "band_gap_eV": 2.57, "magnetic_order": "none"}, "notes_on_the_results": {"notes": ["At their nearest, the two edges' k-points lie 0.23 Å⁻¹ apart.", "Spin–orbit coupling doesn't change the gap in r²SCAN on this structure, and so is taken not to change HSE06's."]}, "run_times": {"this_property": ["HSE06 single point with band energies (30 atoms, 45 k-points, bands at 5 k-points): 23 s on 16 vCPUs (AMD EPYC).", "r²SCAN single point (30 atoms, 45 k-points): 22 s on 4 vCPUs (Intel Xeon).", "r²SCAN single point (30 atoms, 112 k-points): 4 s on 16 vCPUs (AMD EPYC).", "r²SCAN single point with band energies, 2 runs (30 atoms, 45 k-points): 6 s (bands at 55 k-points) and 9 s (bands at 46 k-points) on 16 vCPUs (AMD EPYC).", "r²SCAN+SOC single point with band energies (30 atoms, 45 k-points, with a search for the band edges over many further k-points): 29 s on 16 vCPUs (Intel Xeon).", "Together these used 20 vCPU-minutes.", "Of these, the runs added for a study of the band edges with spin–orbit coupling (methods run: r²SCAN, r²SCAN+SOC) used 14 vCPU-minutes.", "A calculation may also rest on runs that weren't added for it."]}}